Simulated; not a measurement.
{"formula": "Zn3BeS4", "space_group": "P-43m", "property": "band gap", "method": {"name": "HSE06, without phonons or spin–orbit coupling, but for the values that name the coupling", "program": "dft"}, "structure": {"cell": {"a": 5.26}, "sites": [["Zn", "3c", 0, 0.5, 0.5], ["Be", "1a", 0, 0, 0], ["S", "4e", 0.2356, 0.2356, 0.2356]], "relaxed_in": "r²SCAN", "starting_structure": "a calculated one from the Alexandria database"}, "values": {"band_gap_eV": 4.02, "gap_type": "direct", "valence_top_at": "Γ", "conduction_bottom_at": "Γ", "least_direct_gap_eV": 4.02, "band_gap_with_spin_orbit_eV": 4.0}, "ground_state": {"method": "r²SCAN", "program": "dft", "energy_above_hull_meV_per_atom": 20, "band_gap_eV": 3.39, "magnetic_order": "none"}, "notes_on_the_results": {"notes": ["The gap with spin–orbit coupling is HSE06's, less the 0.02 eV that the coupling takes from the gap in r²SCAN on this structure."], "on_the_method": {"known_error": "In our tests on crystals other than halides to which it gave 4 to 6 eV, HSE06 missed 14 measured band gaps by 0.4 eV on average, nearly always too narrow, and 28 edges of absorption by as much, either way."}}, "run_times": {"this_property": ["HSE06 single point (8 atoms, 32 k-points): 8 s on 16 vCPUs (AMD EPYC).", "r²SCAN+SOC single point with band energies (8 atoms, 54 k-points, with a search for the band edges over many further k-points): 10 s on 16 vCPUs (AMD EPYC).", "Together these used 4.8 vCPU-minutes.", "Of these, the runs added for a study of the band edges with spin–orbit coupling (methods run: r²SCAN+SOC) used 2.7 vCPU-minutes.", "A calculation may also rest on runs that weren't added for it."]}}